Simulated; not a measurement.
{"formula": "RuAs2", "space_group": "Pnnm", "property": "surface energy and band edges", "of": {"face": "(0 1 0)", "termination": "As, with Ru at 0.83 Å beneath it as cut"}, "method": {"name": "r²SCAN on a slab, with HSE06 for the band edges that are marked so", "program": "dft", "known_error": "In our tests on ten faces, ionisation energies were on average 0.4 eV off in HSE06 and 0.8 in r²SCAN, and up to 1.1 and 1.7 too low (MgO), and seven faces' affinities 0.3 and 0.4 eV off on average, and up to 0.9 and 1.2; the surface energy is untested."}, "notes": ["The band edges are the crystal's own, and leave out the face's states in the gap.", "The cut breaks 12.3 Ru–As (2.46 Å) bonds per nm², for the two new faces together.", "The slab is bare and stoichiometric. A learned potential (PET-OMat) chose its cut and starting positions, from which r²SCAN relaxed it, with its middle held. A reconstruction may have been missed."], "values": {"surface_energy_J_per_m2": 1.44, "ionisation_energy_eV": 5.59, "electron_affinity_eV": 5.01, "ionisation_energy_hse06_eV": 5.82, "electron_affinity_hse06_eV": 4.86, "gap_at_face_eV": 0.24, "filled_surface_states_above_valence_top_eV": 0.33, "tensile_surface_stress_averaged_over_directions_N_per_m": 0.7, "outer_atoms_move_out_from_slab_middle_A": {"As": 0.04}}, "structure": {"cell": {"a": 5.435, "b": 6.202, "c": 3.001}, "sites": [["Ru", "2a", 0, 0, 0], ["As", "4g", 0.1708, 0.3668, 0]], "relaxed_in": "r²SCAN", "starting_structure": "a measured one from the Crystallography Open Database", "slab": {"atoms": 24, "thickness_A": 24.8, "surface_cell": {"a": 3.0, "b": 5.43, "gamma": 90.0}}}, "ground_state": {"method": "r²SCAN", "program": "dft", "energy_above_hull_meV_per_atom": 0, "magnetic_order": "none"}, "notes_on_the_results": {"notes": ["The band edges in HSE06 rest on its gap for the crystal, of 0.95 eV. In our tests on eight semiconductors of Ru or Ir, HSE06's gaps were 0.3 eV wider than measured on average, and r²SCAN's were the nearer in six.", "The remaining notes are on the crystal's structure and ground state.", "At its size, the gap in r²SCAN is typically 20 to 40% too narrow, by our tests, and can be under half the real one."]}, "run_times": {"this_property": ["The learned potential PET-OMat, first guess at the structure, which DFT may not use (6 atoms): 10 s on 4 vCPUs (Intel Xeon).", "The learned potential PET-OMat, screening and relaxations of candidate slabs, 3 runs (at most 128 atoms): from 25 s (1 face) to 3.0 min (14 faces) on 16 vCPUs (AMD EPYC), summing to 4.2 min.", "r²SCAN relaxation in a fixed cell, 8 runs (cell with vacuum): from 26 s (30 atoms, 16 k-points, 5 steps) to 48 s (42 atoms, 36 k-points, 3 steps) on 16 vCPUs (AMD EPYC), summing to 4.6 min.", "r²SCAN single point, 7 runs: from 15 s (6 atoms, 2,025 k-points) to 99 s (36 atoms, 126 k-points, cell with vacuum) on 16 vCPUs (AMD EPYC), summing to 5.7 min.", "r²SCAN single point, 5 runs: from 12 s (6 atoms, 360 k-points) to 63 s (18 atoms, 60 k-points, cell with vacuum) on 4 vCPUs (AMD EPYC), summing to 3.0 min.", "HSE06 single point with band energies (6 atoms, 225 k-points, bands at 8 k-points): 28 s on 16 vCPUs (AMD EPYC).", "r²SCAN single point with band energies, 2 runs (6 atoms, bands at 1 k-point): 7 s (250 k-points) and 8 s (225 k-points) on 4 vCPUs (AMD EPYC).", "r²SCAN single point with band energies (24 atoms, 60 k-points, bands at 37 k-points, cell with vacuum): 65 s on 16 vCPUs (AMD EPYC).", "HSE06 single point (30 atoms, 16 k-points, cell with vacuum): 3.2 min on 16 vCPUs (AMD EPYC).", "HSE06 single point, 2 runs (cell with vacuum): 2.2 min (18 atoms, 18 k-points) and 9.6 min (24 atoms, 21 k-points) on 16 vCPUs (AMD EPYC).", "Together these used 8.5 vCPU-hours.", "These runs were for 3 cuts of its faces together."]}}